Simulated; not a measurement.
{"formula": "Ba4Ta2O9", "space_group": "P6_3/m", "property": "shifts of the vibrations at Γ with pressure", "method": {"name": "harmonic modes at Γ, from force constants by perturbation theory in r²SCAN, in cells with 2% less and more volume, with the shape and atoms relaxed", "program": "The DFT code, with our own scripts for the modes and their slopes", "known_error": "In our tests on 14 insulators without moments, half of 62 measured slopes, all under 10 cm⁻¹ per GPa, were met within 0.4, and nine in ten within 1.1."}, "notes": ["A Grüneisen parameter is −d ln ν/d ln V, and a slope is that times the frequency over the bulk modulus, both at zero pressure and 0 K.", "Under 50 cm⁻¹ neither a Grüneisen parameter nor a slope counts as a value, since a small error in the forces can change them much.", "In our tests, two codes' Grüneisen parameters differed by up to 0.15 for lines above 170 cm⁻¹, and mostly by up to 0.4 for those from 90 to 150, and none under 90 was compared. For a line near 90 cm⁻¹ that pressure softens fast, they were −5.9 and −4.4.", "Polar modes are taken at their transverse frequencies.", "The values leave out spin–orbit coupling.", "The remaining notes are on the crystal's structure and ground state.", "In a wide-gap oxide of Ti, V, Nb, Ta, Mo or W, the gap in r²SCAN is typically 0 to 15% below the measured edge of absorption, by our tests."], "caution": "Some of these results are doubtful; see the notes after them.", "structure": {"cell": {"a": 6.095, "c": 16.527}, "sites": [["Ba", "2a", 0, 0, 0.25], ["Ba", "2b", 0, 0, 0], ["Ba", "4f", "1/3", "2/3", 0.1336], ["Ta", "4f", "1/3", "2/3", 0.6596], ["O", "6h", 0.4739, 0.046, 0.25], ["O", "12i", 0.1089, 0.3562, 0.6084]], "relaxed_in": "r²SCAN", "starting_structure": "a calculated one from the Materials Project"}, "values": {"highest_mode_slope_cm-1_per_GPa": 7.3, "highest_mode_gruneisen_parameter": 0.74, "least_gruneisen_parameter_of_modes_from_50_cm-1": -1.8, "modes": [{"frequency_cm-1": 38, "symmetry": "E2g", "allowed_in": "Raman", "gruneisen_parameter": null, "slope_cm-1_per_GPa": null, "kinetic_energy_and_motion": "Ba 47%, Ta 36%, O 17%"}, {"frequency_cm-1": 43, "symmetry": "E2u", "allowed_in": "neither Raman nor infrared", "gruneisen_parameter": null, "slope_cm-1_per_GPa": null, "kinetic_energy_and_motion": "Ba 48%, Ta 31%, O 21%"}, {"frequency_cm-1": 47, "symmetry": "Bg", "allowed_in": "neither Raman nor infrared", "gruneisen_parameter": null, "slope_cm-1_per_GPa": null, "kinetic_energy_and_motion": "Ba 79%"}, {"frequency_cm-1": 49, "symmetry": "E1g", "allowed_in": "Raman", "gruneisen_parameter": null, "slope_cm-1_per_GPa": null, "kinetic_energy_and_motion": "O 38%, Ba 32%, Ta 30%; turns Ta₂O₉ groups"}, {"frequency_cm-1": 71, "symmetry": "Au", "allowed_in": "infrared", "gruneisen_parameter": 1.8, "slope_cm-1_per_GPa": 1.6, "kinetic_energy_and_motion": "Ba 56%, Ta 34%"}, {"frequency_cm-1": 76, "symmetry": "Au", "allowed_in": "infrared", "gruneisen_parameter": 1.7, "slope_cm-1_per_GPa": 1.6, "kinetic_energy_and_motion": "Ba 100%"}, {"frequency_cm-1": 80, "symmetry": "Bg", "allowed_in": "neither Raman nor infrared", "gruneisen_parameter": 2.7, "slope_cm-1_per_GPa": 2.6, "kinetic_energy_and_motion": "Ba 97%"}, {"frequency_cm-1": 90, "symmetry": "E2u", "allowed_in": "neither Raman nor infrared", "gruneisen_parameter": -1.8, "slope_cm-1_per_GPa": -2.0, "kinetic_energy_and_motion": "Ba 62%, O 34%"}, {"frequency_cm-1": 94, "symmetry": "E1u", "allowed_in": "infrared", "gruneisen_parameter": 1.6, "slope_cm-1_per_GPa": 1.8, "kinetic_energy_and_motion": "Ba 97%"}, {"frequency_cm-1": 96, "symmetry": "Bg", "allowed_in": "neither Raman nor infrared", "gruneisen_parameter": 0.9, "slope_cm-1_per_GPa": 1.1, "kinetic_energy_and_motion": "Ta 69%, Ba 21%; shifts Ta₂O₉ groups"}, {"frequency_cm-1": 97, "symmetry": "Ag", "allowed_in": "Raman", "gruneisen_parameter": -0.2, "slope_cm-1_per_GPa": -0.3, "kinetic_energy_and_motion": "Ba 98%"}, {"frequency_cm-1": 101, "symmetry": "Bu", "allowed_in": "neither Raman nor infrared", "gruneisen_parameter": 0.0, "slope_cm-1_per_GPa": 0.0, "kinetic_energy_and_motion": "Ba 98%"}, {"frequency_cm-1": 102, "symmetry": "E2g", "allowed_in": "Raman", "gruneisen_parameter": 1.2, "slope_cm-1_per_GPa": 1.6, "kinetic_energy_and_motion": "Ba 75%, O 17%"}, {"frequency_cm-1": 107, "symmetry": "E1u", "allowed_in": "infrared", "gruneisen_parameter": 0.2, "slope_cm-1_per_GPa": 0.2, "kinetic_energy_and_motion": "Ba 55%, O 32%"}, {"frequency_cm-1": 126, "symmetry": "E2u", "allowed_in": "neither Raman nor infrared", "gruneisen_parameter": 1.6, "slope_cm-1_per_GPa": 2.5, "kinetic_energy_and_motion": "Ba 71%, O 22%"}, {"frequency_cm-1": 127, "symmetry": "E1g", "allowed_in": "Raman", "gruneisen_parameter": 1.3, "slope_cm-1_per_GPa": 2.0, "kinetic_energy_and_motion": "Ba 62%, O 33%"}, {"frequency_cm-1": 129, "symmetry": "E1u", "allowed_in": "infrared", "gruneisen_parameter": 1.5, "slope_cm-1_per_GPa": 2.5, "kinetic_energy_and_motion": "Ba 80%"}, {"frequency_cm-1": 129, "symmetry": "Bu", "allowed_in": "neither Raman nor infrared", "gruneisen_parameter": 1.3, "slope_cm-1_per_GPa": 2.1, "kinetic_energy_and_motion": "Ba 79%"}, {"frequency_cm-1": 130, "symmetry": "E2g", "allowed_in": "Raman", "gruneisen_parameter": 1.4, "slope_cm-1_per_GPa": 2.2, "kinetic_energy_and_motion": "Ba 68%, O 21%"}, {"frequency_cm-1": 142, "symmetry": "Au", "allowed_in": "infrared", "gruneisen_parameter": 2.5, "slope_cm-1_per_GPa": 4.4, "kinetic_energy_and_motion": "Ba 87%"}, {"frequency_cm-1": 153, "symmetry": "E1g", "allowed_in": "Raman", "gruneisen_parameter": 1.0, "slope_cm-1_per_GPa": 1.9, "kinetic_energy_and_motion": "Ta 58%, O 37%; bends Ta₂O₉ groups"}, {"frequency_cm-1": 160, "symmetry": "E2u", "allowed_in": "neither Raman nor infrared", "gruneisen_parameter": 1.7, "slope_cm-1_per_GPa": 3.4, "kinetic_energy_and_motion": "Ta 49%, O 32%, Ba 19%; bends Ta₂O₉ groups"}, {"frequency_cm-1": 164, "symmetry": "Bu", "allowed_in": "neither Raman nor infrared", "gruneisen_parameter": 1.1, "slope_cm-1_per_GPa": 2.3, "kinetic_energy_and_motion": "O 93%; turns Ta₂O₉ groups"}, {"frequency_cm-1": 167, "symmetry": "E1u", "allowed_in": "infrared", "gruneisen_parameter": 0.6, "slope_cm-1_per_GPa": 1.3, "kinetic_energy_and_motion": "O 74%; bends Ta₂O₉ groups"}, {"frequency_cm-1": 170, "symmetry": "E2g", "allowed_in": "Raman", "gruneisen_parameter": 0.23, "slope_cm-1_per_GPa": 0.5, "kinetic_energy_and_motion": "O 79%; bends Ta₂O₉ groups"}, {"frequency_cm-1": 170, "symmetry": "Ag", "allowed_in": "Raman", "gruneisen_parameter": 1.13, "slope_cm-1_per_GPa": 2.4, "kinetic_energy_and_motion": "O 94%; turns Ta₂O₉ groups"}, {"frequency_cm-1": 204, "symmetry": "Ag", "allowed_in": "Raman", "gruneisen_parameter": 1.11, "slope_cm-1_per_GPa": 2.8, "kinetic_energy_and_motion": "Ta 77%, O 23%; bends Ta₂O₉ groups"}, {"frequency_cm-1": 212, "symmetry": "Au", "allowed_in": "infrared", "gruneisen_parameter": 1.01, "slope_cm-1_per_GPa": 2.6, "kinetic_energy_and_motion": "O 90%; bends Ta₂O₉ groups"}, {"frequency_cm-1": 216, "symmetry": "Bu", "allowed_in": "neither Raman nor infrared", "gruneisen_parameter": 1.31, "slope_cm-1_per_GPa": 3.5, "kinetic_energy_and_motion": "Ta 68%, Ba 18%; bends Ta₂O₉ groups"}, {"frequency_cm-1": 224, "symmetry": "Bg", "allowed_in": "neither Raman nor infrared", "gruneisen_parameter": 1.02, "slope_cm-1_per_GPa": 2.8, "kinetic_energy_and_motion": "O 97%; bends Ta₂O₉ groups"}, {"frequency_cm-1": 269, "symmetry": "Bu", "allowed_in": "neither Raman nor infrared", "gruneisen_parameter": 0.6, "slope_cm-1_per_GPa": 2.0, "kinetic_energy_and_motion": "O 96%; bends Ta₂O₉ groups"}, {"frequency_cm-1": 273, "symmetry": "Ag", "allowed_in": "Raman", "gruneisen_parameter": 0.68, "slope_cm-1_per_GPa": 2.3, "kinetic_energy_and_motion": "O 96%; bends Ta₂O₉ groups"}, {"frequency_cm-1": 300, "symmetry": "E2g", "allowed_in": "Raman", "gruneisen_parameter": 1.09, "slope_cm-1_per_GPa": 4.0, "kinetic_energy_and_motion": "O 79%, Ta 20%; stretches Ta–O"}, {"frequency_cm-1": 300, "symmetry": "Au", "allowed_in": "infrared", "gruneisen_parameter": 0.09, "slope_cm-1_per_GPa": 0.3, "kinetic_energy_and_motion": "O 84%, Ta 16%; bends Ta₂O₉ groups"}, {"frequency_cm-1": 300, "symmetry": "E1u", "allowed_in": "infrared", "gruneisen_parameter": 1.09, "slope_cm-1_per_GPa": 4.0, "kinetic_energy_and_motion": "O 79%, Ta 20%; stretches Ta–O"}, {"frequency_cm-1": 304, "symmetry": "E2u", "allowed_in": "neither Raman nor infrared", "gruneisen_parameter": 0.42, "slope_cm-1_per_GPa": 1.6, "kinetic_energy_and_motion": "O 99%; bends Ta₂O₉ groups"}, {"frequency_cm-1": 314, "symmetry": "E1g", "allowed_in": "Raman", "gruneisen_parameter": 0.47, "slope_cm-1_per_GPa": 1.8, "kinetic_energy_and_motion": "O 99%; bends Ta₂O₉ groups"}, {"frequency_cm-1": 316, "symmetry": "E1u", "allowed_in": "infrared", "gruneisen_parameter": 0.46, "slope_cm-1_per_GPa": 1.8, "kinetic_energy_and_motion": "O 92%; bends Ta₂O₉ groups"}, {"frequency_cm-1": 323, "symmetry": "E2g", "allowed_in": "Raman", "gruneisen_parameter": 0.5, "slope_cm-1_per_GPa": 2.0, "kinetic_energy_and_motion": "O 93%; bends Ta₂O₉ groups"}, {"frequency_cm-1": 356, "symmetry": "Bg", "allowed_in": "neither Raman nor infrared", "gruneisen_parameter": 0.11, "slope_cm-1_per_GPa": 0.5, "kinetic_energy_and_motion": "O 95%; bends Ta₂O₉ groups"}, {"frequency_cm-1": 360, "symmetry": "Ag", "allowed_in": "Raman", "gruneisen_parameter": 0.1, "slope_cm-1_per_GPa": 0.5, "kinetic_energy_and_motion": "O 90%; bends Ta₂O₉ groups"}, {"frequency_cm-1": 365, "symmetry": "Bu", "allowed_in": "neither Raman nor infrared", "gruneisen_parameter": 0.17, "slope_cm-1_per_GPa": 0.8, "kinetic_energy_and_motion": "O 90%; bends Ta₂O₉ groups"}, {"frequency_cm-1": 431, "symmetry": "E1u", "allowed_in": "infrared", "gruneisen_parameter": 0.51, "slope_cm-1_per_GPa": 2.7, "kinetic_energy_and_motion": "O 100%; bends Ta₂O₉ groups"}, {"frequency_cm-1": 431, "symmetry": "E2g", "allowed_in": "Raman", "gruneisen_parameter": 0.51, "slope_cm-1_per_GPa": 2.7, "kinetic_energy_and_motion": "O 100%; bends Ta₂O₉ groups"}, {"frequency_cm-1": 443, "symmetry": "E2u", "allowed_in": "neither Raman nor infrared", "gruneisen_parameter": 0.78, "slope_cm-1_per_GPa": 4.2, "kinetic_energy_and_motion": "O 99%; stretches Ta–O antisymmetrically"}, {"frequency_cm-1": 444, "symmetry": "E1g", "allowed_in": "Raman", "gruneisen_parameter": 0.78, "slope_cm-1_per_GPa": 4.3, "kinetic_energy_and_motion": "O 99%; stretches Ta–O antisymmetrically"}, {"frequency_cm-1": 499, "symmetry": "Au", "allowed_in": "infrared", "gruneisen_parameter": 0.58, "slope_cm-1_per_GPa": 3.6, "kinetic_energy_and_motion": "O 93%; stretches Ta–O"}, {"frequency_cm-1": 532, "symmetry": "Bu", "allowed_in": "neither Raman nor infrared", "gruneisen_parameter": 0.65, "slope_cm-1_per_GPa": 4.2, "kinetic_energy_and_motion": "O 97%; stretches Ta–O symmetrically"}, {"frequency_cm-1": 532, "symmetry": "Ag", "allowed_in": "Raman", "gruneisen_parameter": 0.64, "slope_cm-1_per_GPa": 4.2, "kinetic_energy_and_motion": "O 98%; stretches Ta–O symmetrically"}, {"frequency_cm-1": 585, "symmetry": "Bg", "allowed_in": "neither Raman nor infrared", "gruneisen_parameter": 0.6, "slope_cm-1_per_GPa": 4.3, "kinetic_energy_and_motion": "O 92%; stretches Ta–O"}, {"frequency_cm-1": 625, "symmetry": "E1u", "allowed_in": "infrared", "gruneisen_parameter": 0.97, "slope_cm-1_per_GPa": 7.5, "kinetic_energy_and_motion": "O 92%; stretches Ta–O antisymmetrically"}, {"frequency_cm-1": 626, "symmetry": "E2u", "allowed_in": "neither Raman nor infrared", "gruneisen_parameter": 0.96, "slope_cm-1_per_GPa": 7.4, "kinetic_energy_and_motion": "O 93%; stretches Ta–O antisymmetrically"}, {"frequency_cm-1": 637, "symmetry": "E2g", "allowed_in": "Raman", "gruneisen_parameter": 1.03, "slope_cm-1_per_GPa": 8.1, "kinetic_energy_and_motion": "O 93%; stretches Ta–O antisymmetrically"}, {"frequency_cm-1": 638, "symmetry": "E1g", "allowed_in": "Raman", "gruneisen_parameter": 1.03, "slope_cm-1_per_GPa": 8.1, "kinetic_energy_and_motion": "O 94%; stretches Ta–O antisymmetrically"}, {"frequency_cm-1": 760, "symmetry": "Au", "allowed_in": "infrared", "gruneisen_parameter": 0.7, "slope_cm-1_per_GPa": 6.5, "kinetic_energy_and_motion": "O 99%; stretches Ta–O symmetrically"}, {"frequency_cm-1": 793, "symmetry": "Bg", "allowed_in": "neither Raman nor infrared", "gruneisen_parameter": 0.76, "slope_cm-1_per_GPa": 7.5, "kinetic_energy_and_motion": "O 98%; stretches Ta–O symmetrically"}, {"frequency_cm-1": 797, "symmetry": "Bu", "allowed_in": "neither Raman nor infrared", "gruneisen_parameter": 0.71, "slope_cm-1_per_GPa": 7.0, "kinetic_energy_and_motion": "O 97%; stretches Ta–O symmetrically"}, {"frequency_cm-1": 803, "symmetry": "Ag", "allowed_in": "Raman", "gruneisen_parameter": 0.74, "slope_cm-1_per_GPa": 7.3, "kinetic_energy_and_motion": "O 98%; stretches Ta–O symmetrically"}], "bulk_modulus_GPa": 81, "percent_change_of_axes_for_1_percent_of_volume": {"a": 0.25, "c": 0.5}}, "ground_state": {"method": "r²SCAN", "program": "dft", "energy_above_hull_meV_per_atom": 0, "magnetic_order": "none"}, "notes_on_the_results": {"notes": ["In its harmonic spectrum, by frozen waves, a mode at Γ or on the zone's boundary is too soft, beside the calculation's noise, to be sure of its frequency or that it's real."]}, "run_times": {"this_property": ["r²SCAN relaxation in a fixed cell, 5 runs (30 atoms, 108 k-points): from 12 s (2 steps) to 30 s (5 steps) on 16 vCPUs (AMD EPYC), summing to 1.8 min.", "r²SCAN DFPT Γ-point phonons with their ground state, 3 runs (30 atoms, 32 k-points): 78 s to 1.7 min each on 16 vCPUs (AMD EPYC), summing to 4.4 min.", "Together these used 99 vCPU-minutes."]}}